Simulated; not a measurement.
{"formula": "SrTa4S8", "space_group": "C2/m", "property": "orbital make-up of the electronic states", "method": {"name": "r²SCAN, with Löwdin's projections of the states", "program": "our DFT code", "known_error": "In our tests on 61 crystals, our DFT code and VASP agreed within 0.05 eV on a centre and 1 point on a share nine times in ten, but another choice of orbitals often changes a share by 10 to 60% of itself, and typically moves a centre by 0.1 eV, or by 0.3 for an early metal's d and 0.7 for a metal's p."}, "notes": ["Our DFT code projects the states on free atoms' orbitals, made orthogonal by Löwdin's method, and our own script averages over energy, so counts and shares are approximate.", "A shell's centre is the mean energy of the middle 80% of its filled states, over all its element's atoms, and its marks are the means around their 10% and 90% points. Its count includes its share of the bonds, so a formally empty shell has one too.", "Energies are from the valence-band top, and states are counted down to −17 eV. A shell may have gaps between its marks, so its centre is a mean and needn't be a level. Weight in a distant band can pull a mark far out, and the centre too.", "The shares of the highest filled and the lowest empty state are means over any states that are degenerate with them. Those within 0.3 eV can differ, since a flatter band nearby can outweigh that state.", "The rest of the states lies in shells that aren't named, such as most elements' outer s, or in no orbital, as between the atoms. Most metals' empty p shells aren't projected on, so their neighbours' counts and shares take in part of that weight.", "The empty d shell of Sr is projected on for the shares, and not for the counts.", "The d shell of Sr is wide enough to take in part of the neighbours' states, so its weight in the filled states can be too high.", "These states are calculated without spin–orbit coupling, which would split Ta 5d.", "The remaining notes are on the crystal's structure and ground state.", "r²SCAN can choose the wrong magnetic order, or give one to a crystal that really has none."], "caution": "The crystal's structure or ground state is in some doubt; see the notes after the results.", "values": {"filled_shells": {"Ta 5d": {"electrons_per_atom": 3.8, "centre_eV": null, "lower_mark_eV": null, "upper_mark_eV": -0.4}, "S 3p": {"electrons_per_atom": 4.6, "centre_eV": -3.73, "lower_mark_eV": -5.7, "upper_mark_eV": -1.8}}, "shares_within_0.3_eV_of_the_valence_band_top_percent": {"Ta 5d": 74, "S 3p": 21, "Sr 4d": 1, "the rest": 4}, "shares_within_0.3_eV_of_the_conduction_band_bottom_percent": {"Ta 5d": 69, "S 3p": 18, "Sr 4d": 4, "the rest": 8}, "shares_of_the_highest_filled_state_percent": {"Ta 5d": 77, "S 3p": 18, "Sr 4d": 1, "the rest": 4}, "shares_of_the_lowest_empty_state_percent": {"Ta 5d": 71, "S 3p": 17, "Sr 4d": 6, "the rest": 6}}, "structure": {"cell": {"a": 11.838, "b": 6.907, "c": 9.048, "beta": 126.44}, "sites": [["Sr", "2a", 0, 0, 0], ["Ta", "4h", 0, 0.2929, 0.5], ["Ta", "4i", 0.2765, 0, 0.5081], ["S", "4i", 0.0082, 0, 0.3298], ["S", "4i", 0.4713, 0, 0.2574], ["S", "8j", 0.2393, 0.2535, 0.2949]], "relaxed_in": "r²SCAN", "starting_structure": "a calculated one from the Alexandria database"}, "ground_state": {"method": "r²SCAN", "program": "our DFT code", "energy_above_hull_meV_per_atom": 88, "magnetic_order": "antiferromagnetic"}, "notes_on_the_results": {"notes": ["Part of Ta 5d lies far down, among the s bands, which pull its lower mark down to −9.7 eV, and can pull its centre too, which comes out at −3.43 eV, so neither is given as a value.", "The remaining notes are on the crystal's structure and ground state.", "Another structure of this formula, one built by analogy with a form of AgTa₄S₈, in space group P-1, lies 49 meV per atom below the crystal.", "In r²SCAN, a gap as narrow as this crystal's is often half the real one, or less."]}, "run_times": {"this_property": ["Our DFT code, r²SCAN single point with density of states, 2 runs (13 atoms, 6×6×6 k-mesh, 10×10×10 k-mesh for the density of states, spin-polarised): 3.3 to 3.9 min each on 16 vCPUs (AMD EPYC).", "Of these, the runs added for the analysis of the shells (methods run: r²SCAN) used 62 vCPU-minutes.", "Of these, the runs added for the analysis of the band edges (methods run: r²SCAN) used 53 vCPU-minutes.", "A calculation may also rest on runs that weren't added for it."]}}